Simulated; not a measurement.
{"formula": "Y6IrZn5", "space_group": "Cmmm", "property": "Bader charges", "method": {"name": "r²SCAN, with Bader's analysis of the density", "program": "our DFT code", "known_error": "In our tests on over 100 crystals, our DFT code's and VASP's mean charges of an element differed by 0.01 e in the median, and by about 0.3 e at most, in perchlorates, where our DFT code's match a calculation with all the electrons."}, "notes": ["Sites are numbered by element in the order of the structure's list, and are given only where an element's atoms differ by 0.05 e or more.", "A Bader charge is not an oxidation state: in a salt it's usually smaller, and in an alloy it also counts how the atoms share the space.", "Our own script averages the atoms' charges, and gives any maximum of the density on a bond between two like atoms of a non-metal or metalloid to those atoms.", "Electrons between the atoms, as in an electride, count as an atom's unless the density has a maximum there.", "The values leave out spin–orbit coupling."], "values": {"mean_charges_e": {"Y": 1.52, "Ir": -2.55, "Zn": -1.32}, "charges_of_unlike_sites_e": {"Zn1": -1.28, "Zn2": -1.26, "Zn3": -1.39}, "mean_basin_volumes_Å3": {"Y": 16.8, "Ir": 33.3, "Zn": 26.1}}, "structure": {"cell": {"a": 4.984, "b": 14.945, "c": 7.101}, "sites": [["Y", "4k", 0, 0, 0.24], ["Y", "8n", 0, 0.3386, 0.2451], ["Ir", "2b", 0.5, 0, 0], ["Zn", "2c", 0.5, 0, 0.5], ["Zn", "4i", 0, 0.1739, 0], ["Zn", "4j", 0, 0.1683, 0.5]], "relaxed_in": "r²SCAN", "starting_structure": "a calculated one from the Alexandria database"}, "ground_state": {"method": "r²SCAN", "program": "our DFT code", "energy_above_hull_meV_per_atom": 0, "magnetic_order": "none"}, "run_times": {"this_property": ["Our DFT code, r²SCAN single point with Bader charges (12 atoms, 320 k-points): 39 s on 4 vCPUs (AMD EPYC)."]}}